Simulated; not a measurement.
{"material": "amorphous SiO₂/largely crystalline HfO₂ with an oxide layer of 50% Al and 50% Ti, at 3.6×10¹⁴ cations/cm²", "family": "thinner and thicker dipole layers between amorphous silica and largely crystalline hafnia", "design": {"dopant": "Al", "codopant": "Ti", "share": 50, "cations": 4}, "added_cations_1e14_per_cm2": {"Al": 1.81, "Ti": 1.81}, "method": "Learned potentials made this structure. NEP89 quenched the two films, and PET-MAD relaxed them, and then, with every mass set to 25 u, melted the middle of the stack at 5000 K, held it at 3200 K for 4.5 ps, cooled it to 1400 K in 9 ps and then to 100 K, and relaxed it. r²SCAN at 500 eV (PAW, Γ point, dipole correction) then relaxed it for up to 12 steps, towards 0.12 eV/Å. Atoms tagged 0 stayed where the potentials put them, and those tagged 2 moved as one body. The undoped stacks' and crystalline oxides' values were calculated beforehand in the DFT code, with the same PAW files. A threshold shift is the vacuum step of a blank, which is the same stack with a layer of HfO₂, less this stack's. The blank's layer has as many cations as this one. What HSE06 adds to the blank is taken from a blank with eight. No cell was tested for whether bonds still join the silica to the hafnia.", "check_against_measurements": "At this dose the method failed its check. With La, Al and Y, mean shifts from the blank were 0.165 V off, where predicting no shift gives 0.166, though the three came out in the measured order. From the stack with no layer, which wasn't the check's zero, they were 0.05 V off. The measured values were interpolated or scaled from other doses, and the other elements and quantities are unchecked at this one. Measured with Al alone, in other stacks: +40 mV for each 10¹⁴/cm² (Suarez-Segovia et al., IEEE Electron Device Letters), and +0.12 V for 0.56 nm of its oxide (Zheng et al., IEEE Transactions on Electron Devices, 2022). Measured with Ti alone, in other stacks: about +0.25 V for 1 nm of its oxide (Maeng et al., Applied Physics Letters 96, 082905, 2010).", "limits": "There is no silicon channel, gate metal or fixed charge, and the layer was put at the interface by hand. The potentials have no explicit long-range electrostatics. PET-MAD's energies favour large dipoles more than r²SCAN's do, so it probably exaggerates differences between layers. The slab's free faces can set its gap. The melt's height is fixed by an assumed volume for each oxide, which the added thickness mostly repeats.", "note": "This is one small glass. Its step scatters from glass to glass by 0.6 to 1.2 V, depending on the layer, so only the mean of many is a prediction. A state's shares are as the DFT code divides it among the atoms, and another division would give other shares.", "zero_of_the_shifts": "The blank only adds HfO₂ to HfO₂, which should shift nothing, yet its vacuum step lies 0.21 ± 0.05 V from that of the stack with no layer, for an unknown cause. So the zero of these shifts is unsure by about that much, and those from the blank were mostly more negative than the measured ones.", "threshold_shift_of_all_cells_V": {"mean": 0.027, "standard_error": 0.071, "cells": 127, "mean_from_the_stack_with_no_layer": 0.244}, "r2SCAN": {"vacuum_step_hafnia_less_silica_eV": -1.452, "slab_gap_eV": 3.569, "highest_filled_state_shares": {"Si": 0.03, "O": 0.95, "Hf": 0.0, "Ti": 0.0, "Al": 0.02}, "lowest_empty_state_shares": {"Si": 0.0, "O": 0.21, "Hf": 0.06, "Ti": 0.73, "Al": 0.0}, "threshold_shift_V": 0.008, "largest_force_left_eV_per_angstrom": 0.086, "dopants": {"Al": {"effective_coordination_number": 3.92, "oxygen_bond_angstrom": 1.749, "share_of_its_oxygens_on_Si": 0.75, "share_of_its_oxygens_on_Hf": 0.38}, "Ti": {"effective_coordination_number": 4.2, "oxygen_bond_angstrom": 1.845, "share_of_its_oxygens_on_Si": 0.33, "share_of_its_oxygens_on_Hf": 0.67}}, "Si_O_Si_bridges": 42, "oxygens_on_one_Si": 11, "O_O_bonds": 0}, "structure_from_the_learned_potentials": {"cell_angstrom": [10.5, 10.5, 27.0], "elements": "Si O O O O O O Si O Si O O Si O Si Si O O O O O O O Si O Si Si Si O Si O O Si O Si O O O Si Si O O O O O O Si Si O O O O O O Si Si O O O O O Si Si O O O O Si O Si O Si Hf O O Hf O O Hf Hf Hf O O Hf O O Hf O O O O O O Hf Hf O O Hf O O O O O O O O Hf O O Hf O O Hf Hf O O Hf O O O O O O Hf O Hf O O O Hf O O O Hf Hf Hf Hf O O O O O Hf Hf Ti O O Ti O O O O Al O Al", "tags": "11101010101011101001100101010110001111101001011000011100110100110100000121111222111222112121221211121112111222122122121122212111121221212121222211111111111", "positions_angstrom": [[6.833, 6.052, 11.896], [3.426, 9.495, 10.439], [8.089, 5.172, 12.407], [4.388, 4.452, 5.902], [1.716, 7.525, 11.353], [7.135, 4.186, 5.835], [1.698, 0.762, 11.078], [8.097, 5.47, 6.211], [5.792, 3.177, 11.716], [2.338, 1.19, 5.647], [6.395, 1.492, 9.624], [5.652, 2.505, 7.28], [5.352, 7.302, 9.465], [6.626, 6.099, 10.079], [9.412, 5.161, 13.41], [0.326, 8.301, 8.272], [7.88, 9.777, 10.727], [5.387, 7.601, 7.88], [7.51, 8.94, 6.813], [7.931, 1.827, 11.811], [0.888, 8.023, 13.864], [2.685, 3.723, 7.615], [7.8, 0.941, 7.404], [0.492, 1.703, 10.56], [9.202, 10.196, 5.258], [6.92, 2.513, 10.812], [0.176, 9.542, 5.589], [1.413, 6.896, 12.82], [9.549, 5.746, 5.51], [3.233, 0.603, 10.616], [2.266, 9.553, 16.414], [5.148, 8.707, 5.618], [6.307, 1.23, 8.051], [0.181, 9.492, 7.203], [2.682, 8.097, 10.195], [7.371, 7.542, 12.106], [9.758, 8.492, 9.47], [3.843, 6.943, 9.886], [7.347, 4.928, 8.947], [5.132, 10.328, 5.874], [10.062, 9.471, 12.038], [1.743, 5.409, 5.674], [5.978, 4.854, 8.116], [2.853, 6.333, 13.314], [0.517, 6.892, 7.481], [3.393, 1.601, 9.299], [4.004, 5.178, 13.243], [0.481, 6.482, 5.907], [0.49, 7.967, 5.122], [2.345, 2.781, 5.189], [3.814, 0.568, 5.329], [5.79, 8.543, 10.341], [1.802, 8.398, 8.902], [10.496, 2.533, 11.821], [2.765, 4.144, 6.044], [6.256, 7.944, 6.549], [7.709, 3.716, 9.9], [3.448, 3.845, 12.595], [8.501, 5.274, 7.786], [4.222, 1.015, 11.753], [6.557, 0.323, 5.212], [7.849, 10.387, 6.142], [6.79, 8.961, 11.536], [9.926, 0.631, 9.934], [1.267, 0.123, 5.017], [0.988, 2.632, 9.308], [5.297, 0.058, 7.5], [2.272, 2.344, 8.36], [1.971, 1.234, 7.23], [5.749, 4.013, 6.726], [7.004, 6.656, 5.931], [9.468, 9.715, 10.552], [10.07, 2.335, 21.548], [4.389, 4.834, 14.781], [7.373, 3.994, 18.369], [0.9, 5.932, 17.822], [5.373, 5.846, 12.523], [3.672, 4.084, 21.974], [2.229, 7.583, 20.453], [4.82, 5.832, 21.541], [3.42, 4.416, 16.428], [4.238, 9.245, 15.011], [6.422, 7.906, 15.844], [10.068, 5.834, 21.556], [6.07, 5.833, 19.956], [6.112, 0.582, 21.922], [0.933, 2.488, 17.768], [2.081, 5.97, 16.223], [8.92, 7.586, 21.983], [9.792, 2.031, 16.73], [8.923, 0.591, 21.982], [1.414, 0.611, 18.283], [8.921, 4.083, 21.978], [4.819, 9.33, 21.546], [0.684, 9.313, 17.582], [0.819, 9.328, 19.971], [7.387, 2.454, 16.114], [8.73, 3.953, 16.098], [7.464, 5.529, 16.379], [0.863, 4.086, 21.921], [4.94, 3.854, 17.595], [9.284, 5.858, 14.871], [10.185, 4.379, 17.393], [3.347, 9.331, 20.159], [7.204, 7.449, 18.294], [8.576, 8.561, 14.427], [3.444, 7.891, 16.518], [8.599, 2.336, 20.159], [0.863, 0.584, 21.921], [7.485, 7.585, 20.449], [9.2, 0.762, 14.025], [3.672, 7.582, 21.973], [10.07, 9.334, 21.558], [6.144, 5.641, 17.879], [8.598, 9.337, 20.172], [3.344, 5.833, 20.157], [8.636, 0.555, 15.964], [0.826, 2.334, 19.965], [4.327, 1.725, 14.354], [6.618, 10.466, 15.763], [0.818, 5.837, 19.969], [3.35, 2.332, 20.164], [6.113, 4.089, 21.921], [6.208, 2.291, 17.786], [3.672, 0.581, 21.977], [6.47, 9.32, 17.749], [2.364, 2.484, 16.299], [4.6, 8.768, 17.739], [2.009, 7.717, 18.235], [7.486, 0.586, 20.454], [10.126, 7.374, 17.267], [8.597, 5.836, 20.168], [6.112, 7.579, 21.917], [8.426, 7.398, 16.101], [7.483, 4.086, 20.449], [3.535, 0.758, 15.803], [4.818, 2.333, 21.553], [7.283, 0.634, 18.355], [6.072, 2.339, 19.971], [4.704, 1.059, 17.303], [0.862, 7.585, 21.931], [6.073, 9.329, 19.964], [2.234, 4.082, 20.448], [2.235, 0.582, 20.45], [10.091, 9.371, 13.887], [10.459, 9.986, 15.743], [2.103, 4.171, 18.301], [6.011, 9.231, 14.613], [9.303, 3.592, 14.013], [0.245, 5.722, 12.69], [4.383, 6.184, 17.17], [8.529, 9.322, 17.088], [9.211, 2.121, 12.894], [6.172, 9.654, 12.835], [4.482, 2.42, 12.686]]}, "structure_after_r2SCAN": {"cell_angstrom": [10.5, 10.5, 27.0], "elements": "Si O O O O O O Si O Si O O Si O Si Si O O O O O O O Si O Si Si Si O Si O O Si O Si O O O Si Si O O O O O O Si Si O O O O O O Si Si O O O O O Si Si O O O O Si O Si O Si Hf O O Hf O O Hf Hf Hf O O Hf O O Hf O O O O O O Hf Hf O O Hf O O O O O O O O Hf O O Hf O O Hf Hf O O Hf O O O O O O Hf O Hf O O O Hf O O O Hf Hf Hf Hf O O O O O Hf Hf Ti O O Ti O O O O Al O Al", "tags": "11101010101011101001100101010110001111101001011000011100110100110100000121111222111222112121221211121112111222122122121122212111121221212121222211111111111", "positions_angstrom": [[6.977, 6.244, 11.816], [3.447, 9.616, 10.425], [8.242, 5.403, 12.354], [4.388, 4.452, 5.902], [1.721, 7.706, 11.294], [7.135, 4.186, 5.835], [1.746, 0.928, 11.151], [8.097, 5.47, 6.211], [5.855, 3.347, 11.612], [2.338, 1.19, 5.647], [6.412, 1.54, 9.618], [5.652, 2.505, 7.28], [5.378, 7.373, 9.462], [6.702, 6.195, 10.022], [9.558, 5.381, 13.372], [0.326, 8.301, 8.272], [7.946, 9.936, 10.559], [5.387, 7.601, 7.88], [7.51, 8.94, 6.813], [7.958, 1.941, 11.803], [1.061, 8.272, 13.816], [2.685, 3.723, 7.615], [7.8, 0.941, 7.404], [0.532, 1.81, 10.542], [9.202, 10.196, 5.258], [6.963, 2.591, 10.763], [0.176, 9.542, 5.589], [1.537, 7.112, 12.782], [9.549, 5.746, 5.51], [3.264, 0.715, 10.639], [2.465, 9.9, 16.23], [5.148, 8.707, 5.618], [6.307, 1.23, 8.051], [0.181, 9.492, 7.203], [2.714, 8.219, 10.147], [7.495, 7.743, 11.984], [9.793, 8.515, 9.486], [3.876, 7.05, 9.916], [7.353, 4.966, 8.93], [5.132, 10.328, 5.874], [10.119, 9.632, 11.968], [1.743, 5.409, 5.674], [5.978, 4.854, 8.116], [3.018, 6.592, 13.206], [0.517, 6.892, 7.481], [3.414, 1.643, 9.284], [4.13, 5.403, 13.099], [0.481, 6.482, 5.907], [0.49, 7.967, 5.122], [2.345, 2.781, 5.189], [3.814, 0.568, 5.329], [5.848, 8.654, 10.253], [1.836, 8.46, 8.84], [10.496, 2.715, 11.726], [2.765, 4.144, 6.044], [6.256, 7.944, 6.549], [7.77, 3.762, 9.86], [3.53, 4.086, 12.454], [8.501, 5.274, 7.786], [4.268, 1.182, 11.743], [6.557, 0.323, 5.212], [7.849, 10.387, 6.142], [6.874, 9.133, 11.398], [10.05, 0.7, 9.852], [1.267, 0.123, 5.017], [1.015, 2.712, 9.285], [5.297, 0.058, 7.5], [2.272, 2.344, 8.36], [1.971, 1.234, 7.23], [5.749, 4.013, 6.726], [7.004, 6.656, 5.931], [9.535, 9.814, 10.477], [10.334, 2.732, 21.35], [4.573, 5.051, 14.614], [7.642, 4.362, 18.134], [1.108, 6.312, 17.631], [5.502, 6.054, 12.389], [3.936, 4.481, 21.777], [2.493, 7.98, 20.255], [5.084, 6.229, 21.343], [3.614, 4.76, 16.281], [4.412, 9.596, 14.861], [6.59, 8.274, 15.682], [10.332, 6.231, 21.359], [6.334, 6.23, 19.758], [6.376, 0.979, 21.724], [1.139, 2.868, 17.603], [2.281, 6.314, 16.033], [9.184, 7.982, 21.785], [9.961, 2.388, 16.65], [9.187, 0.988, 21.785], [1.69, 0.995, 18.096], [9.185, 4.48, 21.78], [5.082, 9.727, 21.349], [0.931, 9.681, 17.429], [1.083, 9.725, 19.773], [7.548, 2.788, 15.949], [8.865, 4.306, 16.082], [7.581, 5.902, 16.191], [1.127, 4.483, 21.723], [5.144, 4.226, 17.471], [9.484, 6.108, 14.822], [10.407, 4.739, 17.28], [3.611, 9.728, 19.961], [7.413, 7.813, 18.102], [8.77, 8.801, 14.293], [3.648, 8.236, 16.324], [8.863, 2.733, 19.961], [1.127, 0.981, 21.723], [7.749, 7.982, 20.252], [9.342, 1.019, 13.946], [3.935, 7.979, 21.776], [10.334, 9.731, 21.36], [6.317, 6.015, 17.703], [8.862, 9.734, 19.974], [3.608, 6.23, 19.96], [8.801, 0.911, 15.873], [1.09, 2.73, 19.768], [4.5, 2.043, 14.259], [6.785, 10.832, 15.597], [1.082, 6.234, 19.772], [3.614, 2.728, 19.967], [6.376, 4.486, 21.724], [6.388, 2.646, 17.61], [3.936, 0.978, 21.78], [6.633, 9.704, 17.57], [2.566, 2.849, 16.149], [4.788, 9.08, 17.583], [2.248, 8.079, 18.05], [7.75, 0.983, 20.257], [10.331, 7.76, 17.132], [8.861, 6.233, 19.97], [6.375, 7.976, 21.719], [8.599, 7.735, 15.996], [7.747, 4.483, 20.252], [3.699, 1.102, 15.7], [5.082, 2.73, 21.356], [7.53, 1.023, 18.155], [6.336, 2.736, 19.773], [4.904, 1.373, 17.193], [1.126, 7.982, 21.733], [6.337, 9.726, 19.766], [2.498, 4.479, 20.251], [2.499, 0.979, 20.252], [10.262, 9.634, 13.802], [10.629, 10.309, 15.642], [2.335, 4.558, 18.123], [6.175, 9.584, 14.463], [9.407, 3.827, 13.955], [0.408, 5.911, 12.668], [4.59, 6.528, 16.933], [8.652, 9.657, 16.915], [9.245, 2.367, 12.839], [6.274, 9.884, 12.66], [4.548, 2.649, 12.58]]}, "run_times": ["melt and quench of 2 cells with the learned potential PET-MAD, 64 runs (155 atoms): 1,878 to 4,129 s each on 4 vCPUs (AMD EPYC, Intel Xeon).", "r²SCAN relaxation, 128 runs (155 atoms): 105 to 705 s each on 16 vCPUs (AMD EPYC, Intel Xeon).", "HSE06 single point, 4 runs (155 atoms): 358 to 824 s each on 16 vCPUs (AMD EPYC, Intel Xeon)."]}